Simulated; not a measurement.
{"property": "hyperfine couplings of a paramagnetic defect, as ESR and ENDOR would see them", "host": "α-Al₂O₃", "formula": "Al2O3", "defect": "Ca on a site of Al next to Zn on a site of Al", "symbol": "Ca_Al–Zn_Al", "charge": -1, "spin_S": "1/2", "method": "Every coupling is calculated by DFT, and not measured, in the plane-wave PAW program VASP 6.6.1 (a patched build), with the tensors as in Szász, Hornos, Marsman and Gali (Phys. Rev. B 88, 075202). Each is under its method's name: the screened hybrid HSE06; DD-PBE0, an unscreened hybrid with a share of 1/ε∞ = 0.322 of exact exchange (with ε∞ from r²SCAN in our DFT code); the meta-GGA r²SCAN; or the GGA PBEsol. With less exact exchange a trapped carrier tends to spread further. The cell has 190 sites, on r²SCAN's lattice from our DFT code, with the Γ point alone, a cutoff of 400 eV and the PAW files Al_GW, Ca_sv_GW, O and Zn_GW. The starting structure and the spin came from an earlier search over sites, shapes and spins, in r²SCAN and HSE06 in our DFT code. HSE06 relaxed it at that spin, aiming at forces under 0.05 eV/Å. Each method was then made self-consistent at that one structure and spin, from HSE06's orbitals. The contact term includes VASP's perturbative term for the core's polarisation at O, which VASP finds with a GGA's potential in every method. It leaves out the frozen core's polarisation at Al, Ca and Zn. The calculation is scalar-relativistic, with no spin–orbit coupling, and so has no g shift and no orbital term. It has no vibrations either. Nuclear spins, moments and abundances are from EasySpin's table, after Stone (IAEA INDC(NDS)-0658 and 0650). For Zn the quadrupole moment is from Stone's later table (INDC(NDS)-0833).", "lab_check": "For nuclei other than transition-metal guests' own, the method passed its check against 73 measured couplings of 45 centres: HSE06's median error in a coupling's size was 7%, with 65 within 30%. DD-PBE0's was 7%, r²SCAN's 10% and PBEsol's 19%. HSE06's median error in 16 measured quadrupole couplings' sizes was 8%, and 58 of 71 centres had the point group of their source's model. Signs weren't checked, and many of the measured values were read from abstracts or from others' tables. Another 8 measured centres have no finished calculation.", "known_error": "In tests in HSE06 on a few centres, the largest coupling of the atom with the most spin changed by up to 7% in a cell twice as large (5 centres, in SiC, AlN, Si₃N₄ and HfO₂), by up to 3% with a higher cutoff and finer grids (9 centres), and by under 1% when relaxed further (10). In the first two of those tests, weaker couplings changed by up to 11% and 6%. All of those were at the Γ point. For five more centres in smaller cells of InGaZnO₄, In₂O₃ and ZnO, three of them at a mean-value point, the higher cutoff and finer grids changed none by over 4%. In narrower gaps the spin reaches further, and the errors are larger: for Se⁺ in Si, in PBEsol, 512 sites on a mesh changed the nearest Si's coupling by about 20%, and a weaker one by over a factor of two. Each PAW file was tested on a few small radicals or free ions, against all-electron X2C in PySCF in the same functional, with the coupling's operator by our own code. Each isotope below has VASP's error in a for the worst test with s-like spin, and for the worst with pure p or d spin, whose a comes from polarisation alone, where there was such a test. Those errors are percentages of the all-electron HSE06 value, and a positive one lies on the side away from zero. With p or d spin, much of r²SCAN's and PBEsol's difference from HSE06 in a is this error in the core's treatment, so b and the atoms' spins compare the functionals more fairly. The field gradients weren't tested in that way. Quadrupole couplings of B, Zn, Ga, Ge and In may be somewhat off. Searching 61 defects again, with three times the random moves, found a lower state at 7 of their 183 stable charges (4%).", "definitions": "Couplings are for H = S·A·I, with the state's whole spin S, and include the sign of the isotope's magnetic moment. The isotropic part a is the contact term. The axial part b is half of the dipolar principal value of largest size, so an axial tensor has a + 2b along its axis and a − b across it. At g = 2, 28.0 MHz splits a line by 1 mT. Vzz is the electric field gradient's principal value of largest size, and η is |Vxx − Vyy|/|Vzz|. In the methods other than HSE06, b and Vzz are from the principal values whose axes lie nearest to HSE06's. An atom's spin is the net spin, in electrons, of all the space that is nearer to it than to any other atom, so a vacancy's is shared among its neighbours. The parts by angular momentum are those within its PAW sphere, which misses much of a diffuse orbital and can take in some of a neighbour's. Places are in Å from the defect's middle. They and the axes are in the Cartesian frame of the primitive cell below. A small v is a vacancy.", "notes": ["The quadrupole coupling of Al may be somewhat too small, through its PAW file."], "structure_in_HSE06": {"in_words": "One Ca lies 0.33 Å from a 6-fold site of Al, with 6 O at 2.08 to 2.34 Å. One Zn lies on a 6-fold site of Al, with 6 O at 1.90 to 2.33 Å. Those two atoms are 3.40 Å apart.", "atoms_as_element_x_y_z_spin": ["Ca -0.02 -1.33 -1.06 0.01", "Zn 0.02 1.33 1.06 0.01", "O 0.80 2.95 1.67 0.01", "O 1.02 -0.21 1.63 0.00", "O -1.82 1.22 1.72 0.00", "O -0.95 0.50 -0.54 0.43", "O 1.97 -1.56 -0.49 0.00", "O -1.07 -3.04 -0.49 0.00", "O 1.52 1.29 -0.62 0.00", "O 0.73 -0.06 -2.80 0.00", "O -1.53 -1.44 -2.77 0.00", "O -0.75 2.69 -0.67 0.49", "O 0.79 -2.72 -2.76 0.00"]}, "spin_on_all_atoms_by_element": {"HSE06": {"Al": -0.01, "Ca": 0.01, "O": 0.99, "Zn": 0.01}, "DD-PBE0": {"Al": -0.01, "Ca": 0.01, "O": 1.0, "Zn": 0.0}, "r²SCAN": {"Al": -0.01, "Ca": 0.01, "O": 0.97, "Zn": 0.03}, "PBEsol": {"Al": -0.01, "Ca": 0.01, "O": 0.95, "Zn": 0.04}}, "isotopes": {"⁶⁷Zn": {"I": "5/2", "γ/2π_MHz/T": 2.669, "Q_barn": 0.122, "natural_abundance_percent": 4.1, "tests_on_radicals": {"with s-like spin": {"all_electron_a_in_HSE06_MHz": 577, "VASP's_error_percent": {"HSE06": -2, "r²SCAN": -1, "PBEsol": 0}}, "VASP's_error_in_b_in_HSE06_percent": 3}}, "⁴³Ca": {"I": "7/2", "γ/2π_MHz/T": -2.869, "Q_barn": -0.0408, "natural_abundance_percent": 0.135, "tests_on_radicals": {"with s-like spin": {"all_electron_a_in_HSE06_MHz": -299, "VASP's_error_percent": {"HSE06": 2, "r²SCAN": 3, "PBEsol": 3}}, "VASP's_error_in_b_in_HSE06_percent": -3}}, "¹⁷O": {"I": "5/2", "γ/2π_MHz/T": -5.774, "Q_barn": -0.0256, "natural_abundance_percent": 0.038, "tests_on_radicals": {"with s-like spin": {"all_electron_a_in_HSE06_MHz": -275, "VASP's_error_percent": {"HSE06": 3, "r²SCAN": 15, "PBEsol": 6}}, "with pure p spin": {"all_electron_a_in_HSE06_MHz": -58.8, "VASP's_error_percent": {"HSE06": 5, "r²SCAN": 69, "PBEsol": 19}}, "VASP's_error_in_b_in_HSE06_percent": 2}}, "²⁷Al": {"I": "5/2", "γ/2π_MHz/T": 11.103, "Q_barn": 0.1466, "natural_abundance_percent": 100.0, "tests_on_radicals": {"with s-like spin": {"all_electron_a_in_HSE06_MHz": 640, "VASP's_error_percent": {"HSE06": -1, "r²SCAN": -5, "PBEsol": 0}}, "with pure p spin": {"all_electron_a_in_HSE06_MHz": -118, "VASP's_error_percent": {"HSE06": 4, "r²SCAN": 11, "PBEsol": -4}}, "VASP's_error_in_b_in_HSE06_percent": 0}}}, "about_the_shells": "No symmetry was imposed on the runs. The approximate point group has those of the crystal's operations that keep the nearby atoms within 0.07 Å (0.2 Å in a flexible network, if its bonds match), and the main spins and their couplings within 15%, in HSE06 or on a mesh if one was run. Spins and tensors are averaged over it, since the supercell and its k-point often have less symmetry than the defect. Where they split like nuclei by more than that, the group found is too low. A shell is the nuclei of one element that lie about as far from the defect's middle and whose principal values match within about 5% of the largest, by symmetry or by chance. Its values are their mean, and its place, neighbours and axis are those of one of them. Only the defect's own atoms, those with the most spin and the most strongly coupled are given, and none that lies nearly as close to the defect's image in the next cell. The values are for one frozen structure, whose spin can be gathered on fewer atoms than ESR finds. A real centre that hops or tunnels between like distortions shows their average, and one on another of the host's sites may differ.", "approximate_point_group": "C1", "shells": [{"nucleus": "⁶⁷Zn", "count": 1, "role": "the defect's own", "place_Å": "0.02 1.33 1.06", "from_the_nearest_atom_with_the_most_spin_Å": 2.33, "neighbours": "5 O at 1.90 to 2.25 Å", "spin_on_each_atom": {"HSE06": 0.008, "DD-PBE0": 0.004, "r²SCAN": 0.028, "PBEsol": 0.04}, "spin_in_its_sphere_in_HSE06": {"s": -0.005, "p": -0.007, "d": 0.019}, "isotropic_a_MHz": {"HSE06": -17.8, "DD-PBE0": -18.9, "r²SCAN": -17.6, "PBEsol": -12.8}, "axial_b_MHz": {"HSE06": -2.02, "DD-PBE0": -1.6, "r²SCAN": -3.87, "PBEsol": -4.74}, "principal_values_in_HSE06_MHz": [-21.9, -17.1, -14.5], "axis_of_b_in_HSE06": "0.77 0.02 -0.63", "quadrupole_coupling_eQVzz/h_MHz": {"HSE06": 16.6, "DD-PBE0": 16.7, "r²SCAN": 16.2, "PBEsol": 15.6}, "η_in_HSE06": 0.29}, {"nucleus": "⁴³Ca", "count": 1, "role": "the defect's own", "place_Å": "-0.02 -1.33 -1.06", "from_the_nearest_atom_with_the_most_spin_Å": 4.11, "neighbours": "6 O at 2.08 to 2.34 Å", "spin_on_each_atom": {"HSE06": 0.014, "DD-PBE0": 0.014, "r²SCAN": 0.014, "PBEsol": 0.015}, "spin_in_its_sphere_in_HSE06": {"s": 0.003, "p": 0.006, "d": 0.008}, "isotropic_a_MHz": {"HSE06": -11.1, "DD-PBE0": -11.8, "r²SCAN": -9.39, "PBEsol": -6.43}, "axial_b_MHz": {"HSE06": -3.43, "DD-PBE0": -3.38, "r²SCAN": -3.39, "PBEsol": -3.42}, "principal_values_in_HSE06_MHz": [-18.0, -7.71, -7.69], "axis_of_b_in_HSE06": "-0.56 0.79 0.27", "quadrupole_coupling_eQVzz/h_MHz": {"HSE06": -4.71, "DD-PBE0": -4.75, "r²SCAN": -4.69, "PBEsol": -4.61}, "η_in_HSE06": 0.35}, {"nucleus": "¹⁷O", "count": 1, "role": "the one with the most spin in HSE06", "place_Å": "-0.75 2.69 -0.67", "neighbours": "3 Al at 1.85 to 1.97 Å", "spin_on_each_atom": {"HSE06": 0.491, "DD-PBE0": 0.506, "r²SCAN": 0.446, "PBEsol": 0.405}, "spin_in_its_sphere_in_HSE06": {"s": 0.012, "p": 0.421}, "isotropic_a_MHz": {"HSE06": -65.0, "DD-PBE0": -71.5, "r²SCAN": -83.5, "PBEsol": -41.5}, "core's_part_of_a_in_HSE06_MHz": 68.1, "axial_b_MHz": {"HSE06": -80.9, "DD-PBE0": -83.6, "r²SCAN": -73.7, "PBEsol": -65.0}, "principal_values_in_HSE06_MHz": [-227, 16.0, 15.7], "axis_of_b_in_HSE06": "0.06 0.88 -0.47", "quadrupole_coupling_eQVzz/h_MHz": {"HSE06": -7.65, "DD-PBE0": -8.05, "r²SCAN": -6.57, "PBEsol": -5.53}, "η_in_HSE06": 0.34}, {"nucleus": "¹⁷O", "count": 1, "place_Å": "-0.95 0.50 -0.54", "from_the_nearest_atom_with_the_most_spin_Å": 2.2, "neighbours": "2 Al at 1.84 to 1.90 Å, 1 Zn at 2.04 Å and 1 Ca at 2.12 Å", "spin_on_each_atom": {"HSE06": 0.427, "DD-PBE0": 0.435, "r²SCAN": 0.397, "PBEsol": 0.362}, "spin_in_its_sphere_in_HSE06": {"s": 0.012, "p": 0.366}, "isotropic_a_MHz": {"HSE06": -70.4, "DD-PBE0": -75.6, "r²SCAN": -86.3, "PBEsol": -52.4}, "core's_part_of_a_in_HSE06_MHz": 58.8, "axial_b_MHz": {"HSE06": -70.3, "DD-PBE0": -72.0, "r²SCAN": -65.3, "PBEsol": -57.6}, "principal_values_in_HSE06_MHz": [-211, -0.56, 0.39], "axis_of_b_in_HSE06": "-0.02 0.98 0.22", "quadrupole_coupling_eQVzz/h_MHz": {"HSE06": -7.05, "DD-PBE0": -7.28, "r²SCAN": -6.41, "PBEsol": -5.63}, "η_in_HSE06": 0.59}, {"nucleus": "²⁷Al", "count": 1, "place_Å": "0.04 1.38 -1.91", "from_the_nearest_atom_with_the_most_spin_Å": 1.97, "neighbours": "6 O at 1.82 to 1.97 Å", "spin_on_each_atom": {"HSE06": -0.008, "DD-PBE0": -0.009, "r²SCAN": -0.007, "PBEsol": -0.005}, "spin_in_its_sphere_in_HSE06": {"s": -0.002, "p": -0.004, "d": -0.002}, "isotropic_a_MHz": {"HSE06": -16.0, "DD-PBE0": -17.3, "r²SCAN": -13.9, "PBEsol": -12.8}, "axial_b_MHz": {"HSE06": 0.55, "DD-PBE0": 0.49, "r²SCAN": 0.58, "PBEsol": 0.65}, "principal_values_in_HSE06_MHz": [-17.1, -16.1, -14.9], "quadrupole_coupling_eQVzz/h_MHz": {"HSE06": 3.53, "DD-PBE0": 3.54, "r²SCAN": 3.52, "PBEsol": 3.67}, "η_in_HSE06": 0.42}, {"nucleus": "²⁷Al", "count": 1, "place_Å": "-2.44 2.69 -1.43", "from_the_nearest_atom_with_the_most_spin_Å": 1.85, "neighbours": "6 O at 1.85 to 1.98 Å", "spin_on_each_atom": {"HSE06": -0.005, "DD-PBE0": -0.005, "r²SCAN": -0.004, "PBEsol": -0.003}, "spin_in_its_sphere_in_HSE06": {"s": -0.002, "p": -0.003, "d": -0.001}, "isotropic_a_MHz": {"HSE06": -14.1, "DD-PBE0": -14.6, "r²SCAN": -13.8, "PBEsol": -12.2}, "axial_b_MHz": {"HSE06": 0.77, "DD-PBE0": 0.76, "r²SCAN": 0.68, "PBEsol": 0.68}, "principal_values_in_HSE06_MHz": [-15.2, -14.5, -12.5], "axis_of_b_in_HSE06": "0.89 -0.23 0.38", "quadrupole_coupling_eQVzz/h_MHz": {"HSE06": -2.21, "DD-PBE0": -2.16, "r²SCAN": -2.31, "PBEsol": -2.53}, "η_in_HSE06": 0.89}, {"nucleus": "¹⁷O", "count": 1, "place_Å": "-1.66 3.97 -2.72", "from_the_nearest_atom_with_the_most_spin_Å": 2.58, "neighbours": "4 Al at 1.85 to 1.98 Å", "spin_on_each_atom": {"HSE06": 0.026, "DD-PBE0": 0.022, "r²SCAN": 0.036, "PBEsol": 0.043}, "spin_in_its_sphere_in_HSE06": {"s": 0.001, "p": 0.023}, "isotropic_a_MHz": {"HSE06": -4.06, "DD-PBE0": -4.17, "r²SCAN": -6.02, "PBEsol": -3.28}, "core's_part_of_a_in_HSE06_MHz": 3.85, "axial_b_MHz": {"HSE06": -4.88, "DD-PBE0": -4.3, "r²SCAN": -6.44, "PBEsol": -7.25}, "principal_values_in_HSE06_MHz": [-13.8, 0.84, 0.8], "axis_of_b_in_HSE06": "0.42 -0.46 0.78", "quadrupole_coupling_eQVzz/h_MHz": {"HSE06": 2.22, "DD-PBE0": 2.29, "r²SCAN": 1.96, "PBEsol": 1.81}, "η_in_HSE06": 0.57}, {"nucleus": "²⁷Al", "count": 1, "place_Å": "0.04 4.10 0.36", "from_the_nearest_atom_with_the_most_spin_Å": 1.91, "neighbours": "6 O at 1.85 to 1.96 Å", "spin_on_each_atom": {"HSE06": 0.002, "DD-PBE0": 0.002, "r²SCAN": 0.001, "PBEsol": 0.002}, "spin_in_its_sphere_in_HSE06": {"s": -0.001, "d": 0.002}, "isotropic_a_MHz": {"HSE06": -10.3, "DD-PBE0": -10.1, "r²SCAN": -11.1, "PBEsol": -9.14}, "axial_b_MHz": {"HSE06": 2.02, "DD-PBE0": 2.09, "r²SCAN": 1.68, "PBEsol": 1.61}, "principal_values_in_HSE06_MHz": [-12.3, -12.3, -6.24], "axis_of_b_in_HSE06": "0.44 0.66 0.61", "quadrupole_coupling_eQVzz/h_MHz": {"HSE06": 3.69, "DD-PBE0": 3.85, "r²SCAN": 3.15, "PBEsol": 2.87}, "η_in_HSE06": 0.62}], "agreement_between_methods": {"about": "Each is against HSE06. The overlap is 1 − Σ|s − s′|/Σ(|s| + |s′|) over all atoms, and is 1 where their spins are the same. The counts and the mean are over the shells above that have a principal value of 5 MHz or more in HSE06, and the mean is of the changes' sizes, in the principal value whose axis lies nearest to that of HSE06's largest.", "DD-PBE0": {"overlap_of_the_atoms'_spins": 0.98, "shells_with_the_same_sign_of_a": "8 of 8", "same_strongest_shell": true, "mean_change_in_the_largest_principal_value_percent": 4}, "r²SCAN": {"overlap_of_the_atoms'_spins": 0.93, "shells_with_the_same_sign_of_a": "8 of 8", "same_strongest_shell": true, "mean_change_in_the_largest_principal_value_percent": 11}, "PBEsol": {"overlap_of_the_atoms'_spins": 0.86, "shells_with_the_same_sign_of_a": "8 of 8", "same_strongest_shell": true, "mean_change_in_the_largest_principal_value_percent": 18}}, "host_crystal": {"space_group": "R-3c", "primitive_cell_Å": ["-4.7596 0.0000 0.0000", "2.3798 -4.1219 0.0000", "-2.3798 1.3740 4.3321"], "supercell_matrix": [[-2, -3, -1], [0, 2, -1], [3, 0, -1]], "nearest_image_Å": 12.7}, "run_times": ["a rough start in PBEsol or PBEsol+U, an HSE06 relaxation, and the couplings in HSE06 and then in the three other methods, in VASP (190 atoms): 4,099 s on 16 vCPUs (AMD EPYC)."]}